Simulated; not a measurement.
{"formula": "Ba3Ca3Cr2N8", "space_group": "P2_12_12_1", "property": "relaxed structure and formation energy", "method": {"name": "r²SCAN", "program": "dft", "known_error": "On compounds other than oxides and halides in our tests, it missed measured formation enthalpies by 0.06 eV per atom and volumes by 1.6% on average. Its competing phases and elements may have used any of our builds. Put on one zero, their energies agreed within 0.13 meV per atom in nine of ten, but about one magnetic run in fifty ended in another state."}, "notes": ["A learned potential took the relaxation's first steps, and DFT finished it. No distortion of lower symmetry was looked for, except any that an order of spins or orbitals brings, so the crystal may be unstable against one.", "The hull is built from a list of measured and predicted phases of these elements, in the same method. Most of those were relaxed by a learned potential and then loosely by DFT, which in a few left the potential's cell as it was.", "In our tests the cohesive energies of 22 transition metals missed by 0.4 eV per atom on average, and a compound carries its elements' errors in proportion.", "A label such as Ba1 counts that element's sites, in the structure's order.", "The formation energy is relative to bcc Ba, fcc Ca, antiferromagnetic bcc Cr and N₂ molecules.", "Our list of phases has no other structure of this formula, so none was compared.", "The gap in r²SCAN is typically 20 to 30% too narrow, by our tests."], "structure": {"cell": {"a": 9.392, "b": 10.01, "c": 11.464}, "sites": [["Ba", "4a", 0.0678, 0.0057, 0.3664], ["Ba", "4a", 0.0711, 0.5142, 0.6288], ["Ba", "4a", 0.1211, 0.7221, 0.8952], ["Ca", "4a", 0.1436, 0.2101, 0.1153], ["Ca", "4a", 0.2099, 0.6257, 0.3561], ["Ca", "4a", 0.2194, 0.1292, 0.6484], ["Cr", "4a", 0.036, 0.8447, 0.6275], ["Cr", "4a", 0.0433, 0.3453, 0.3598], ["N", "4a", 0.0541, 0.9791, 0.0852], ["N", "4a", 0.0693, 0.4643, 0.9357], ["N", "4a", 0.0712, 0.7414, 0.2165], ["N", "4a", 0.0761, 0.2418, 0.7912], ["N", "4a", 0.1229, 0.2565, 0.4729], ["N", "4a", 0.125, 0.7537, 0.5208], ["N", "4a", 0.165, 0.9121, 0.7209], ["N", "4a", 0.1726, 0.4018, 0.2629]], "relaxed_in": "r²SCAN", "before_relaxation": {"source": "a guess, made by putting other elements into another crystal's structure, and relaxing or resizing it with learned potentials", "space_group": "P2_12_12_1", "cell": {"a": 9.45, "b": 10.063, "c": 11.541}, "sites": [["Ba", "4a", 0.0603, 0.0081, 0.3665], ["Ba", "4a", 0.0644, 0.5165, 0.6294], ["Ba", "4a", 0.1225, 0.7233, 0.8957], ["Ca", "4a", 0.1439, 0.2094, 0.1173], ["Ca", "4a", 0.212, 0.6267, 0.3566], ["Ca", "4a", 0.2195, 0.1299, 0.6484], ["Cr", "4a", 0.0374, 0.8446, 0.6281], ["Cr", "4a", 0.0434, 0.3456, 0.3601], ["N", "4a", 0.0535, 0.9791, 0.0854], ["N", "4a", 0.0668, 0.4655, 0.9341], ["N", "4a", 0.0707, 0.7418, 0.2164], ["N", "4a", 0.0747, 0.2422, 0.7905], ["N", "4a", 0.1225, 0.2562, 0.4729], ["N", "4a", 0.1251, 0.7518, 0.5225], ["N", "4a", 0.1664, 0.9113, 0.7207], ["N", "4a", 0.1726, 0.4018, 0.2634]]}}, "values": {"formation_energy_eV_per_atom": -1.124, "energy_above_hull_meV_per_atom": 0, "cohesive_energy_eV_per_atom": 4.73, "band_gap_eV": 1.92, "gap_is_direct": true, "least_direct_gap_eV": 1.92, "density_g_per_cm3": 4.61, "volume_Å3_per_atom": 16.84, "magnetic_order": "none", "dimensions_of_bonding": 3, "is_polar": false, "nearest_neighbours_Å": {"Cr–N": 1.71, "Ca–N": 2.37, "Ba–N": 2.57}, "neighbours": {"Ba1": "8 N at 2.64 to 3.24 Å and 1 Cr at 3.22 Å", "Ba2": "7 N at 2.74 to 3.30 Å [1 more N at 3.55 Å]", "Ba3": "7 N (6 at 2.57 to 2.83 and 1 at 3.43 Å), 3 Cr (1 at 3.25, 1 at 3.40 and 1 at 3.43 Å) and 1 Ca at 3.37 Å [1 more N at 3.72 Å]", "Ca1": "7 N at 2.45 to 3.35 Å and 2 Cr at 3.06 and 3.25 Å [1 more N at 3.78 Å]", "Ca2": "6 N (5 at 2.37 to 2.52 and 1 at 2.96 Å)", "Ca3": "5 N at 2.38 to 2.55 Å [1 more N at 3.32 Å]", "Cr1 and Cr2": "4 N at 1.71 to 1.75 Å [CrN₄ tetrahedron]", "N1": "1 Cr at 1.74 Å, 3 Ca (1 at 2.48, 1 at 2.49 and 1 at 2.96 Å) and 3 Ba (1 at 2.74, 1 at 3.24 and 1 at 3.43 Å)", "N2": "1 Cr at 1.71 Å, 3 Ca (1 at 2.44, 1 at 3.32 and 1 at 3.35 Å) and 2 Ba at 2.64 and 2.67 Å", "N3": "1 Cr at 1.73 Å, 3 Ca (1 at 2.37, 1 at 2.48 and 1 at 2.81 Å) and 2 Ba at 2.86 and 3.16 Å", "N4": "1 Cr at 1.74 Å, 2 Ca at 2.40 and 2.52 Å and 3 Ba (1 at 2.82, 1 at 2.83 and 1 at 3.30 Å)", "N5": "1 Cr at 1.74 Å, 1 Ca at 2.55 Å and 4 Ba at 2.57 to 3.18 Å", "N6": "1 Cr at 1.74 Å, 3 Ca (1 at 2.42, 1 at 2.45 and 1 at 3.00 Å) and 2 Ba at 2.75 and 3.13 Å", "N7 and N8": "1 Cr at 1.74 to 1.75 Å, 2 Ca at 2.38 to 2.57 Å and 3 Ba at 2.76 to 3.12 Å"}, "shortest_distances_of_other_pairs_Å": {"Ca–Cr": 3.05, "Ca–Ca": 3.44, "Ba–Ba": 3.45}, "lowest_mixture_of_other_formulas": [{"formula": "Ba3CrN4", "space_group": "Pbca", "share_of_atoms": 0.5, "formation_energy_eV_per_atom": -1.035, "structure_is_by_analogy": true}, {"formula": "Ca3CrN4", "space_group": "Pbca", "share_of_atoms": 0.5, "formation_energy_eV_per_atom": -1.176, "structure_is_by_analogy": true}], "energy_above_that_mixture_meV_per_atom": -19}, "notes_on_the_results": {"notes": ["Through its 8 N, Ba1 shares faces with 4 Ca and 1 Cr, edges with 2 Ba, 1 Ca and 2 Cr, and corners with 9 Ba, 4 Ca and 1 Cr. Through its 7 N, Ba2 shares a face with 1 Ba, edges with 1 Ba, 6 Ca and 3 Cr, and corners with 8 Ba, 3 Ca and 1 Cr. Through its 7 N, Ba3 shares a face with 1 Ba, edges with 3 Ba, 4 Ca and 3 Cr, and corners with 5 Ba, 5 Ca and 1 Cr. Through its 7 N, Ca1 shares faces with 2 Ba and 1 Ca, edges with 3 Ba, 2 Ca and 3 Cr, and corners with 4 Ba, 4 Ca and 1 Cr. Through its 6 N, Ca2 shares faces with 1 Ba and 1 Ca, edges with 4 Ba, 2 Ca and 2 Cr, and corners with 4 Ba, 2 Ca (Ca–N–Ca 150 to 164°) and 2 Cr. Through its 5 N, Ca3 shares a face with 1 Ba, edges with 4 Ba, 2 Ca and 1 Cr, and corners with 4 Ba, 2 Ca (Ca–N–Ca 148 to 150°) and 3 Cr. Through its 4 N, Cr1 shares edges with 4 Ba and 3 Ca, and corners with 2 Ba and 3 Ca. Through its 4 N, Cr2 shares a face with 1 Ba, edges with 4 Ba and 3 Ca, and corners with 1 Ba and 3 Ca.", "The relaxed crystal is itself among the listed phases, one built by analogy with a form of Ba₃Ca₃Mo₂N₈.", "No moments survive from a start with parallel spins.", "The band gap is direct, at Γ."]}, "run_times": {"relaxation_and_ground_state": ["The learned potential PET-OMat, first guess at the structure, which DFT may not use (64 atoms): 14 s on 4 vCPUs (AMD EPYC).", "r²SCAN single point, 2 runs (64 atoms): 24 s (8 k-points, spin-polarised) and 68 s (36 k-points) on 16 vCPUs (Intel Xeon).", "r²SCAN relaxation (64 atoms, 8 k-points, 5 steps): 21 s on 16 vCPUs (AMD EPYC).", "r²SCAN single point with band energies, 2 runs (64 atoms, 8 k-points): 14 s (bands at 4 k-points) and 2.0 min (bands at 46 k-points) on 16 vCPUs.", "Together these used 67 vCPU-minutes."]}}